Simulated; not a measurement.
{"formula": "CaSc2Au3", "space_group": "P4/mmm", "property": "relaxed structure and formation energy", "method": {"name": "r²SCAN", "program": "our DFT code", "known_error": "On alloys and other crystals with few anions or none in our tests, it missed measured formation enthalpies by 0.05 eV per atom and volumes by 1.5% on average. Its competing phases and elements may have used one too. Put on one zero, their energies agreed within 0.13 meV per atom in nine of ten, but about one magnetic run in fifty ended in another state."}, "notes": ["A learned potential took the relaxation's first steps, and DFT finished it. No distortion of lower symmetry was looked for, except any that an order of spins or orbitals brings, so the crystal may be unstable against one.", "The values with spin–orbit coupling rest on a further run, with no atom moved. All the others leave it out. In our tests on six compounds, our DFT code and VASP differed by 0.01 eV per atom on average in the coupling's effect on the formation energy.", "The hull is built from a list of measured and predicted phases of these elements, in the same method. Most of those were relaxed by a learned potential and then loosely by DFT, which in a few left the potential's cell as it was.", "In our tests the cohesive energies of 22 transition metals missed by 0.4 eV per atom on average, and a compound carries its elements' errors in proportion.", "The states at the Fermi level are averaged over about 0.1 eV.", "A label such as Au1 counts that element's sites, in the structure's order.", "The formation energy is relative to fcc Ca, hcp Sc (ferromagnetic in r²SCAN, unlike the real metal; the moments lower that metal by about 40 meV per Sc atom) and fcc Au.", "Our list of phases has no other structure of this formula, so none was compared."], "values": {"formation_energy_eV_per_atom": -0.85, "energy_above_hull_meV_per_atom": 7, "cohesive_energy_eV_per_atom": 4.25, "band_gap_eV": 0.0, "states_at_fermi_level_per_eV_per_atom": 0.6, "unenhanced_sommerfeld_coefficient_mJ_per_K2_per_mol_of_atoms": 1.41, "density_g_per_cm3": 9.65, "volume_Å3_per_atom": 20.67, "magnetic_order": "none", "formation_energy_with_spin_orbit_eV_per_atom": -0.885, "band_gap_with_spin_orbit_eV": 0.0, "states_at_fermi_level_with_spin_orbit_per_eV_per_atom": 0.54, "dimensions_of_bonding": 3, "is_polar": false, "nearest_neighbours_Å": {"Sc–Au": 2.85, "Ca–Au": 3.2}, "neighbours": {"Ca": "8 Au at 3.20 Å, 4 Ca at 3.45 Å and 2 Sc at 3.54 Å", "Sc": "8 Au (4 at 2.85 and 4 at 2.96 Å), 5 Sc (1 at 3.34 and 4 at 3.45 Å) and 1 Ca at 3.54 Å", "Au1": "8 Sc at 2.96 Å and 6 Au (2 at 3.14 and 4 at 3.45 Å)", "Au2": "4 Sc at 2.85 Å, 5 Au (1 at 3.14 and 4 at 3.45 Å) and 4 Ca at 3.20 Å"}, "lowest_mixture_of_other_formulas": [{"formula": "ScAu", "space_group": "Cmcm", "share_of_atoms": 0.667, "formation_energy_eV_per_atom": -0.86, "structure_is_by_analogy": true}, {"formula": "CaAu", "space_group": "P2_1/m", "share_of_atoms": 0.333, "formation_energy_eV_per_atom": -0.853, "structure_is_by_analogy": true}], "energy_above_that_mixture_meV_per_atom": 7}, "structure": {"cell": {"a": 3.45, "c": 10.42}, "sites": [["Ca", "1a", 0, 0, 0], ["Sc", "2g", 0, 0, 0.3396], ["Au", "1d", 0.5, 0.5, 0.5], ["Au", "2h", 0.5, 0.5, 0.1986]], "relaxed_in": "r²SCAN", "before_relaxation": {"source": "a calculated one from the Alexandria database", "space_group": "P4/mmm", "cell": {"a": 3.461, "c": 10.566}, "sites": [["Ca", "1a", 0, 0, 0], ["Sc", "2g", 0, 0, 0.3392], ["Au", "1d", 0.5, 0.5, 0.5], ["Au", "2h", 0.5, 0.5, 0.1963]]}}, "notes_on_the_results": {"notes": ["The ScAu in the mixture lies 5 meV per atom below a measured form, which is in space group Pm-3m (COD 1510291).", "The relaxed crystal is itself among the listed phases, one from Alexandria.", "No lower state came from starting with parallel or opposed spins."]}, "run_times": {"relaxation_and_ground_state": ["The learned potential PET-MAD, first guess at the structure, which DFT may not use (6 atoms): 13 s on 4 vCPUs (AMD EPYC).", "Our DFT code, r²SCAN single point, 11 runs: from 7 s (6 atoms, 256 k-points, light settings) to 24 s (12 atoms, 128 k-points, spin-polarised, light settings) on 4 vCPUs (AMD EPYC), summing to 2.8 min.", "Our DFT code, r²SCAN relaxation (6 atoms, 288 k-points, 5 steps): 17 s on 4 vCPUs (AMD EPYC).", "Our DFT code, r²SCAN relaxation (6 atoms, 726 k-points, 4 steps): 11 s on 16 vCPUs (AMD EPYC).", "Our DFT code, r²SCAN single point with band energies (6 atoms, 384 k-points, bands at 168 k-points): 20 s on 4 vCPUs (AMD EPYC).", "Our DFT code, r²SCAN single point with density of states (6 atoms, 144 k-points, 1,152-point k-mesh for the density of states): 15 s on 4 vCPUs (AMD EPYC).", "Our DFT code, r²SCAN+SOC single point with density of states (6 atoms, 144 k-points, 1,152-point k-mesh for the density of states): 15 s on 16 vCPUs (AMD EPYC).", "Together these used 22 vCPU-minutes."]}}